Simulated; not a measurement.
{"formula": "Na3NdPm2Te6", "space_group": "C2/m", "property": "relaxed structure and formation energy", "method": {"name": "r²SCAN+rVV10", "program": "our DFT code"}, "notes": ["A learned potential took the relaxation's first steps, and DFT finished it. No distortion of lower symmetry was looked for, except any that an order of spins or orbitals brings, so the crystal may be unstable against one.", "The values with spin–orbit coupling rest on a further run, with no atom moved. All the others leave it out. In our tests on six compounds, our DFT code and VASP differed by 0.01 eV per atom on average in the coupling's effect on the formation energy.", "The hull is built from a list of measured and predicted phases of these elements, in the same method. Most of those were relaxed by a learned potential and then loosely by DFT, which in a few left the potential's cell as it was.", "The density takes Pm's mass number as 145.", "A label such as Na1 counts that element's sites, in the structure's order.", "The formation energy is relative to bcc Na, double hcp Nd, double hcp Pm and trigonal Te.", "Our list of phases has no other structure of this formula, so none was compared.", "Nd and Pm are calculated as trivalent, with their 4f electrons held in the core, so those moments and levels are left out. Their PAW files are pslibrary's, regenerated with an added f projector that was set by agreement with VASP.", "Holding 4f in the core leaves false steps in formation energy from one lanthanide to the next. The energy above the hull mostly cancels these steps. A frozen 4f shell overstates the lanthanides' contraction. In our r²SCAN tests against measured cells, insulators' volumes were typically 2% too large with Pr or Nd and 1 to 2% too small with Dy to Tm, against 0.5% too large with Y, La or Lu.", "Promethium has no stable isotope, so this crystal is radioactive.", "The gap in r²SCAN+rVV10 is typically 20 to 30% too narrow, by our tests.", "With spin–orbit coupling a gap in r²SCAN+rVV10 is usually too narrow, so it needn't be nearer the real one than the gap without.", "Its values with spin–orbit coupling are our DFT code's without it, plus the changes that VASP finds in r²SCAN, since our DFT code can't add it with our PAW files that hold 4f electrons in the core."], "structure": {"cell": {"a": 7.791, "b": 13.487, "c": 7.877, "beta": 109.25}, "sites": [["Na", "2a", 0, 0, 0], ["Na", "4g", 0, 0.3338, 0], ["Nd", "2d", 0, 0.5, 0.5], ["Pm", "4h", 0, 0.1668, 0.5], ["Te", "4i", 0.2458, 0, 0.7421], ["Te", "8j", 0.2483, 0.3326, 0.7422]], "relaxed_in": "r²SCAN+rVV10", "before_relaxation": {"source": "a calculated one from the Alexandria database", "space_group": "C2/m", "cell": {"a": 7.851, "b": 13.598, "c": 8.008, "beta": 109.08}, "sites": [["Na", "2a", 0, 0, 0], ["Na", "4g", 0, 0.3337, 0], ["Nd", "2d", 0, 0.5, 0.5], ["Pm", "4h", 0, 0.1667, 0.5], ["Te", "4i", 0.2445, 0, 0.7383], ["Te", "8j", 0.2469, 0.3325, 0.7383]]}}, "values": {"formation_energy_eV_per_atom": -1.58, "energy_above_hull_meV_per_atom": 0, "band_gap_eV": 1.37, "gap_is_direct": false, "least_direct_gap_eV": 1.91, "density_g_per_cm3": 5.39, "volume_Å3_per_atom": 32.56, "magnetic_order_without_4f_moments": "none", "formation_energy_with_spin_orbit_eV_per_atom": -1.566, "band_gap_with_spin_orbit_eV": 1.08, "least_direct_gap_with_spin_orbit_eV": 1.78, "dimensions_of_bonding": 3, "is_polar": false, "nearest_neighbours_Å": {"Pm–Te": 3.15, "Nd–Te": 3.17, "Na–Te": 3.22}, "neighbours": {"Na1": "6 Te (2 at 3.22 and 4 at 3.23 Å) [NaTe₆ octahedron]", "Na2": "6 Te (2 at 3.22 and 4 at 3.23 Å) [NaTe₆ octahedron]", "Nd": "6 Te at 3.17 Å [NdTe₆ octahedron]", "Pm": "6 Te (4 at 3.15 and 2 at 3.16 Å) [PmTe₆ octahedron]", "Te1": "2 Pm at 3.16 Å, 1 Nd at 3.17 Å and 3 Na (1 at 3.22 and 2 at 3.23 Å)", "Te2": "2 Pm at 3.15 Å, 1 Nd at 3.17 Å and 3 Na (1 at 3.22 and 2 at 3.23 Å)"}, "lowest_mixture_of_other_formulas": [{"formula": "NaPmTe2", "space_group": "R-3m", "share_of_atoms": 0.667, "formation_energy_eV_per_atom": -1.58, "structure_is_by_analogy": true}, {"formula": "NaNdTe2", "space_group": "R-3m", "share_of_atoms": 0.333, "formation_energy_eV_per_atom": -1.579, "structure_is_by_analogy": true}], "energy_above_that_mixture_meV_per_atom": 0}, "notes_on_the_results": {"notes": ["Through its 6 Te, each Na shares edges with 6 Na, 2 Nd and 4 Pm, and corners with 2 Nd and 4 Pm. Through its 6 Te, Nd shares edges with 6 Na and 6 Pm, and corners with 6 Na. Through its 6 Te, Pm shares edges with 6 Na, 3 Nd and 3 Pm, and corners with 6 Na.", "No moments survive from a start with parallel spins.", "The band gap is indirect, from Γ to the zone-boundary point k = (0, 1, 0). The least direct gap lies at a point near k = (0, 0.78, 0). Here k is in the reciprocal axes of the conventional cell.", "In VASP's r²SCAN, the gap with spin–orbit coupling is 1.11 eV, against 1.40 eV without it. Its band edges weren't searched for again with spin–orbit coupling, so its gap with that may be too wide."], "on_the_method": {"known_error": "On compounds with a large volume per atom in our tests, it missed measured formation enthalpies by 0.06 eV per atom and volumes by 1.7% on average. Its competing phases and elements may have used any of our builds. Put on one zero, their energies agreed within 0.13 meV per atom in nine of ten, but about one magnetic run in fifty ended in another state."}}, "run_times": {"relaxation_and_ground_state": ["The learned potential PET-OMat, first guess at the structure, which DFT may not use (12 atoms): 8 s on 4 vCPUs (AMD EPYC).", "Our DFT code, r²SCAN+rVV10 single point (12 atoms, 3×3×3 k-mesh, spin-polarised): 22 s on 4 vCPUs (Intel Xeon).", "Our DFT code, r²SCAN+rVV10 single point (12 atoms, 96 k-points): 13 s on 16 vCPUs (Intel Xeon).", "Our DFT code, r²SCAN+rVV10 relaxation (12 atoms, 3×3×3 k-mesh, 5 steps): 10 s on 16 vCPUs (Intel Xeon).", "Our DFT code, r²SCAN+rVV10 single point with band energies, 2 runs (12 atoms, 3×3×3 k-mesh): 13 s (bands at 52 k-points) and 16 s (bands at 80 k-points) on 16 vCPUs (Intel Xeon).", "Our DFT code, r²SCAN+rVV10 single point with band energies (12 atoms, 3×3×3 k-mesh, bands at 11 k-points): 21 s on 4 vCPUs (Intel Xeon)."]}}